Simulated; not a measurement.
{"formula": "SrBi2Mo4O16", "space_group": "C2/c", "property": "effective masses", "method": {"name": "r²SCAN without spin–orbit coupling or phonons, as the bare bands' conductivity masses, averaged over each edge's carriers at 300 K", "program": "The DFT code and BoltzTraP2 26.3.1", "known_error": "Without spin–orbit coupling, masses in compounds of Tl, Pb, Bi, Po or At can be far off, and in our tests on two lead chalcogenides were about four times the measured ones or more."}, "notes": ["A carrier's mass is the harmonic mean over directions.", "The distance to the next band is the least at one k-point, among the states within 0.1 eV of the edge.", "Spin–orbit coupling on its heavy atoms can change the masses markedly.", "Values are capped at 50 mₑ. A heavier mass is only rough, and the interpolation's noise can make it far too light.", "Coordinates of k are in the reciprocal axes of the conventional cell.", "The remaining notes are on the crystal's structure and ground state.", "With spin–orbit coupling a gap in r²SCAN is usually too narrow, so it needn't be nearer the real one than the gap without."], "caution": "The crystal's structure or ground state is in some doubt; see the notes after the results.", "values": {"electron_mass_mₑ": 3.0, "electron_masses_by_direction_mₑ": {"along a": 1.2, "along b": 6.6, "normal to the ab plane": "over 50"}, "electron_density_of_states_mass_mₑ": 5.8, "effective_density_of_conduction_states_at_300_K_per_cm3": 3.5e+20, "conduction_bottom_at": "near k = (0.41, 0.02, 0.24)", "distance_to_the_next_conduction_band_eV": 0.0, "hole_mass_mₑ": 2.4, "hole_masses_by_direction_mₑ": {"along a": 1.2, "along b": 3.2, "along c": 21}, "hole_density_of_states_mass_mₑ": 4.2, "effective_density_of_valence_states_at_300_K_per_cm3": 2.1e+20, "valence_top_at": "near k = (0.41, 0.02, 0.24)", "distance_to_the_next_valence_band_eV": 0.0}, "structure": {"cell": {"a": 5.295, "b": 12.699, "c": 19.122, "beta": 90.93}, "sites": [["Sr", "4e", 0, 0.0288, 0.25], ["Bi", "8f", 0.0021, 0.1481, 0.4604], ["Mo", "8f", 0.0066, 0.2627, 0.8431], ["Mo", "8f", 0.0124, 0.4419, 0.0948], ["O", "8f", 0.1221, 0.141, 0.8183], ["O", "8f", 0.1286, 0.4198, 0.3267], ["O", "8f", 0.1466, 0.3272, 0.0517], ["O", "8f", 0.1588, 0.2462, 0.5745], ["O", "8f", 0.2145, 0.3103, 0.7172], ["O", "8f", 0.2333, 0.1456, 0.1398], ["O", "8f", 0.2371, 0.4859, 0.4635], ["O", "8f", 0.2451, 0.4581, 0.6096]], "relaxed_in": "r²SCAN", "starting_structure": "a guess, made by putting other elements into another crystal's structure, and relaxing or resizing it with learned potentials"}, "ground_state": {"method": "r²SCAN", "program": "dft", "energy_above_hull_meV_per_atom": 5, "magnetic_order": "none"}, "notes_on_the_results": {"notes": ["Electrons, whose edge lies at a point near k = (0.41, 0.02, 0.24): 1.19 mₑ along a, 6.57 along b and 61 normal to the ab plane, with a harmonic mean of 2.97. Their density-of-states mass, with all bands and valleys, is 5.83 mₑ. At the edge's own wavevector, the next band lies 0.03 eV higher. Among the states within 0.1 eV of the edge, that vertical distance falls to zero.", "The remaining notes are on the crystal's structure and ground state.", "The ground state's band edges weren't searched for again with spin–orbit coupling, so its gap with that may be too wide.", "Without spin–orbit coupling, a wide gap in r²SCAN of an oxide of Bi is typically within about 10% of the measured edge of absorption."]}, "run_times": {"this_property": ["r²SCAN single point with band energies, 6 runs (46 atoms, 24 k-points): from 12 s (bands at 2 k-points) to 2.1 min (bands at 320 k-points) on 16 vCPUs (AMD EPYC), summing to 7.3 min.", "BoltzTraP2, band interpolation and Boltzmann transport (46 atoms, 11 bands, 462 irreducible k-points): 6 s on 4 vCPUs (AMD EPYC).", "Together these used 2.0 vCPU-hours."]}}